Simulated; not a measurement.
{"formula": "C12H8CoCuN8O4", "space_group": "C2/c", "property": "magnetic ground state among collinear orders", "method": {"name": "r²SCAN+rVV10", "program": "dft", "known_error": "On insulators without a U in our tests, it told rightly whether a magnet has a net moment or is an antiferromagnet in 124 of 135, missed measured ordered moments by 0.4 μB on average, and gave an order to 9 of 22 that really have none. Its competing phases and elements may have used any of our builds. Put on one zero, their energies agreed within 0.13 meV per atom in nine of ten, but about one magnetic run in fifty ended in another state."}, "notes": ["The moments are spins alone, and a site's is that within a sphere whose radius is about 0.4 of its atom's shortest bond.", "A label such as O1 counts that element's sites, in the structure's order.", "r²SCAN makes azides too stable beside N₂. So an azide can seem stable though the real one would release energy by giving off N₂.", "Without a U, the gap in r²SCAN+rVV10 of a compound with moments on an open d shell can be several times too narrow."], "caution": "Some of these results are doubtful; see the notes after them.", "structure": {"cell": {"a": 12.612, "b": 13.491, "c": 10.358, "beta": 105.87}, "sites": [["Cu", "4a", 0, 0, 0], ["Co", "4e", 0, 0.145, 0.25], ["C", "8f", 0.1337, 0.3419, 0.3055], ["C", "8f", 0.1383, 0.0429, 0.8176], ["C", "8f", 0.1928, 0.2267, 0.1766], ["C", "8f", 0.2114, 0.4103, 0.2904], ["C", "8f", 0.2194, 0.1149, 0.7886], ["C", "8f", 0.2272, 0.2096, 0.8428], ["O", "8f", 0.1045, 0.0639, 0.9187], ["O", "8f", 0.1112, 0.0303, 0.2409], ["N", "8f", 0.0289, 0.2745, 0.5851], ["N", "8f", 0.0374, 0.2054, 0.5245], ["N", "8f", 0.0468, 0.134, 0.4577], ["N", "8f", 0.1222, 0.2521, 0.2471], ["H", "8f", 0.0775, 0.3592, 0.3649], ["H", "8f", 0.171, 0.2334, 0.8989], ["H", "8f", 0.1827, 0.1533, 0.1329], ["H", "8f", 0.217, 0.4824, 0.3376]], "relaxed_in": "r²SCAN+rVV10", "starting_structure": "a measured one from the Crystallography Open Database"}, "values": {"magnetic_order": "ferromagnetic", "kind_of_order_is_decided_in_this_method": false, "net_moment_μB_per_formula_unit": 4.0, "magnetisation_T": 0.11, "site_moments_μB": {"Cu": 0.61, "Co": 2.53, "O1": 0.05, "N1": 0.06, "N3": 0.04, "N4": 0.03}, "list_of_orders": [{"order": "spins opposed in none of the Co–Cu pairs at 3.25 Å and all of the Co–Co pairs at 7.53 Å", "energy_meV_per_magnetic_atom": -0.1}, {"order": "spins opposed in none of the Co–Cu pairs at 3.25 Å and half of the Co–Co pairs at 7.53 Å", "energy_meV_per_magnetic_atom": 0.0}, {"order": "parallel spins", "energy_meV_per_magnetic_atom": 0}, {"order": "spins opposed in all of the Co–Cu pairs at 3.25 Å and all of the Co–Co pairs at 7.53 Å", "energy_meV_per_magnetic_atom": 18.9}, {"order": "Co opposed to Cu (spins opposed in all of the Co–Cu pairs at 3.25 Å and none of the Co–Co pairs at 7.53 Å)", "energy_meV_per_magnetic_atom": 18.9}]}, "ground_state": {"method": "r²SCAN+rVV10", "program": "dft", "energy_above_hull_meV_per_atom": 301}, "notes_on_the_results": {"notes": ["By their coarse meshes of k-points, the list's energies can be several meV off.", "The magnetic order is undecided, since the lowest states are too close to rank with confidence. One of them has opposed spins and no net moment, and the values are for another.", "No state is clearly lower than this one, of those found from 16 collinear starts. The list's distances and energies, per Cu or Co atom, are from rougher runs with fewer k-points, on the structure relaxed from parallel spins. With the full k-points, and relaxed only where that promised a gain, the best other state lies 0.1 meV per Cu or Co atom lower. That is so slight that parallel spins are shown by convention. The list leaves out further states, from +4.3 up."]}}